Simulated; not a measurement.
{"formula": "ThSe2", "space_group": "Pnma", "property": "lattice thermal conductivity", "of": {"temperature_K": 300}, "method": {"name": "the phonons' Boltzmann equation with three-phonon, four-phonon and isotope scattering, and wave-like tunnelling between branches, on forces from r²SCAN+rVV10", "program": "The DFT code, phono3py 4.13 and FourPhonon 1.3, with our own scripts for the force constants", "known_error": "In our test of r²SCAN near 300 K on 44 crystals that are bonded in three dimensions, it lay typically 13% above single crystals' measured values and 50% above polycrystals', and one in ten was off by a factor of 2."}, "notes": ["The conductivity is a mean over directions, for the perfect lattice as it is at 0 K, whether or not that survives to this temperature.", "The force constants were fitted to the forces in 118 randomly displaced supercells, with Born charges found by perturbation theory with r²SCAN.", "The strongest bonds set the cubic forces' share, which says little of a loosely held atom.", "The carriers' medians are weighted by the heat that each mode carries, and that of the free path needn't be the product of the other two. These medians follow whichever modes still carry the heat, so more scattering can raise them.", "Branches are counted from the lowest at each wavevector.", "The phonons' mesh has 637 wavevectors, and a listed mode's share of the heat is that of all its equivalent wavevectors together. The modes nearest Γ also stand for the longer waves that the mesh misses, so their shares, and those of the lowest frequencies, depend on the mesh.", "Tunnelling between branches is in the conductivity, and is left out of the shares of the heat and of the medians.", "An element's sites are numbered in the order in which the structure lists them.", "Wavevectors q are in the reciprocal axes of the conventional cell.", "The vibrations are calculated without spin–orbit coupling, which can shift them with such heavy atoms.", "The remaining notes are on the crystal's structure and ground state.", "With spin–orbit coupling a gap in r²SCAN+rVV10 is usually too narrow, so it needn't be nearer the real one than the gap without."], "caution": "The crystal's structure or ground state is in some doubt; see the notes after the results.", "structure": {"cell": {"a": 7.599, "b": 4.428, "c": 9.077}, "sites": [["Th", "4c", 0.2518, 0.25, 0.1213], ["Se", "4c", 0.0289, 0.25, 0.8357], ["Se", "4c", 0.1405, 0.25, 0.4298]], "relaxed_in": "r²SCAN+rVV10", "starting_structure": "a measured one from the Crystallography Open Database"}, "values": {"conductivity_W_per_m_K": 1.6, "conductivity_by_axis_W_per_m_K": {"a": 1.8, "b": 1.5, "c": 1.6}, "isotopically_pure_conductivity_W_per_m_K": 1.7, "conductivity_in_100_nm_grains_W_per_m_K": 1.3, "conductivity_by_axis_within_one_100_nm_grain_W_per_m_K": {"a": 1.4, "b": 1.3, "c": 1.2}, "frequency_below_which_heat_is_carried_in_100_nm_grains_cm-1": {"50%": 46, "90%": 142}, "percent_of_heat_by_the_lowest_three_branches_in_100_nm_grains": 50, "lattice_thermal_diffusivity_mm2_per_s": 1.0, "isochoric_heat_capacity_MJ_per_m3_K": 1.57, "heat_carriers": {"median_free_path_nm": 17, "median_speed_km_per_s": 1.8, "median_lifetime_ps": 8.8, "percent_of_heat_capacity_that_carries_half_the_heat": 1.3}, "frequency_below_which_heat_is_carried_cm-1": {"50%": 39, "90%": 128}, "percent_of_heat_by_frequency_cm-1": {"0 to 20": 14, "20 to 40": 39, "40 to 60": 16, "60 to 80": 10, "80 to 100": 6, "100 to 120": 4, "120 to 140": 3, "140 to 160": 2, "160 to 180": 2, "over 180": 4}, "percent_of_heat_by_branch": {"1": 17, "2": 21, "3": 22, "4": 6, "5": 2, "6": 2, "7 to 36": 30}, "modes_that_carry_the_most_heat": [{"branch": 3, "at": "q = (0, 0, 1/7)", "equivalent_wavevectors": 2, "frequency_cm-1": 22, "speed_km_per_s": 4.1, "lifetime_ps": 53, "percent_of_heat": 4.0}, {"branch": 3, "at": "q = (1/7, 0, 0)", "equivalent_wavevectors": 2, "frequency_cm-1": 25, "speed_km_per_s": 4.0, "lifetime_ps": 38, "percent_of_heat": 3.5}, {"branch": 2, "at": "q = (1/7, 1/13, 0)", "equivalent_wavevectors": 4, "frequency_cm-1": 16, "speed_km_per_s": 1.8, "lifetime_ps": 80, "percent_of_heat": 2.5}, {"branch": 3, "at": "q = (1/7, 0, 1/7)", "equivalent_wavevectors": 4, "frequency_cm-1": 32, "speed_km_per_s": 3.8, "lifetime_ps": 18, "percent_of_heat": 2.4}, {"branch": 3, "at": "q = (0, 1/13, 0)", "equivalent_wavevectors": 2, "frequency_cm-1": 21, "speed_km_per_s": 3.5, "lifetime_ps": 34, "percent_of_heat": 2.1}, {"branch": 3, "at": "q = (1/7, 1/13, 0)", "equivalent_wavevectors": 4, "frequency_cm-1": 34, "speed_km_per_s": 3.8, "lifetime_ps": 16, "percent_of_heat": 2.1}, {"branch": 3, "at": "q = (1/7, 1/13, 1/7)", "equivalent_wavevectors": 8, "frequency_cm-1": 39, "speed_km_per_s": 3.5, "lifetime_ps": 10, "percent_of_heat": 2.1}, {"branch": 2, "at": "q = (1/7, 0, 1/7)", "equivalent_wavevectors": 4, "frequency_cm-1": 18, "speed_km_per_s": 2.2, "lifetime_ps": 40, "percent_of_heat": 1.8}], "heat_capacity_weighted_anharmonic_linewidth_percent_of_frequency": 2.0, "cubic_forces_at_classical_thermal_displacements_percent_of_harmonic": 16, "four_phonon_percent_of_heat_carrying_phonons_scattering": 8, "tunnelling_percent_of_conductivity": 9}, "ground_state": {"method": "r²SCAN+rVV10", "program": "dft", "energy_above_hull_meV_per_atom": 0, "magnetic_order": "none"}, "notes_on_the_results": {"notes": ["The conductivity would be 8% higher without four-phonon scattering, and unchanged in the relaxation-time approximation.", "Our own correction for the longest sound waves, which phono3py's mesh samples poorly, gives 11% of the conductivity.", "The grains' walls are taken to scatter every phonon. The conductivity in grains includes 0.15 W/(m K) of tunnelling, which was calculated again with the walls' scattering added to the modes' widths. The values by axis within one grain include tunnelling.", "Tunnelling isn't calculated again for the mean values without four-phonon scattering and with one isotope of each element, but is held at 0.15 W/(m K).", "By the fitted force constants, the lowest optical mode at Γ is 41 cm⁻¹, moving the atoms mostly along b, with 75% of its kinetic energy on Th and 25% on Se (14% on Se2 and 11% on Se1); and the lowest mode of the waves that double the cell, at q = (0, 0, 1/2), is 28 cm⁻¹, moving the atoms mostly along b, with 66% of its kinetic energy on Th and 34% on Se (18% on Se2 and 16% on Se1). Under 40 cm⁻¹ the fit can be off by tens of cm⁻¹, and can hide a weak instability. A mode can be low because its atoms are heavy, so these shares needn't show which atom is held most loosely.", "A separate calculation of its harmonic spectrum, by frozen waves, found no imaginary mode at its own wavevectors.", "The remaining notes are on the crystal's structure and ground state.", "At its size, the gap in r²SCAN+rVV10 is typically 20 to 40% too narrow, by our tests, and can be under half the real one."]}, "run_times": {"this_property": ["Drawing of randomly displaced supercells: 2 s on 4 vCPUs (Intel Xeon).", "r²SCAN+rVV10 single point, 98 runs: from 23 s (36 atoms, 2×2×2 k-mesh) to 3.5 min (60 atoms, 2×2×2 k-mesh) on 4 vCPUs, summing to 2.0 h.", "r²SCAN+rVV10 single point, 18 runs: from 12 s (36 atoms, 8 k-points) to 47 s (60 atoms, 2×2×2 k-mesh) on 16 vCPUs, summing to 8.2 min.", "r²SCAN+rVV10 single point, 6 runs (60 atoms): from 3 s (2×2×2 k-mesh) to 4 s (8 k-points) on one H100 GPU, summing to 21 s.", "r²SCAN DFPT permittivity and Born charges with their ground state (12 atoms, 72 k-points, further k-points of its own for the field's response): 5.6 min on 4 vCPUs (Intel Xeon 6975P-C).", "phono3py and FourPhonon, phonon Boltzmann transport with three-phonon scattering and randomly sampled four-phonon processes, after a fit of force constants to given forces (12 atoms, 637 three-phonon q-points): 3.2 min on 16 vCPUs (AMD EPYC).", "Together these used 11 vCPU-hours and 21 s of an H100."]}}